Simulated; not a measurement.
{"formula": "Pd2AuSe3", "space_group": "P-3m1", "property": "Bader charges", "method": {"name": "r²SCAN, with Bader's analysis of the density", "program": "our DFT code", "known_error": "In our tests on over 100 crystals, our DFT code's and VASP's mean charges of an element differed by 0.01 e in the median, and by about 0.3 e at most, in perchlorates, where our DFT code's match a calculation with all the electrons."}, "notes": ["Sites are numbered by element in the order of the structure's list, and are given only where an element's atoms differ by 0.05 e or more.", "A Bader charge is not an oxidation state: in a salt it's usually smaller, and in an alloy it also counts how the atoms share the space.", "Our own script averages the atoms' charges, and gives any maximum of the density on a bond between two like atoms of a non-metal or metalloid to those atoms.", "Electrons between the atoms, as in an electride, count as an atom's unless the density has a maximum there.", "The values leave out spin–orbit coupling."], "structure": {"cell": {"a": 7.407, "c": 5.052}, "sites": [["Pd", "1a", 0, 0, 0], ["Pd", "3e", 0.5, 0, 0], ["Au", "2d", "1/3", "2/3", 0.3569], ["Se", "6i", 0.1756, 0.8244, 0.7467]], "relaxed_in": "r²SCAN", "starting_structure": "a calculated one from the Alexandria database"}, "values": {"mean_charges_e": {"Pd": 0.23, "Au": 0.05, "Se": -0.17}, "charges_of_unlike_sites_e": {"Pd1": 0.27, "Pd2": 0.21}, "mean_basin_volumes_Å3": {"Pd": 16.3, "Au": 22.2, "Se": 21.7}}, "ground_state": {"method": "r²SCAN", "program": "our DFT code", "energy_above_hull_meV_per_atom": 47, "magnetic_order": "none"}, "run_times": {"this_property": ["Our DFT code, r²SCAN single point with Bader charges (12 atoms, 480 k-points): 36 s on 4 vCPUs (Intel Xeon)."]}}